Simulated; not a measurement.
{"formula": "Rb2LaDySe4", "space_group": "P2/m", "property": "effective masses", "method": {"name": "r²SCAN+rVV10 without spin–orbit coupling or phonons, as the bare bands' conductivity masses, averaged over each edge's carriers at 300 K", "program": "Our DFT code and BoltzTraP2 26.3.1", "known_error": "We have no test with 4f electrons in the core, and in our tests against HSE06 with spin–orbit coupling, r²SCAN's mean masses were 8% off for the electrons of 12 semiconductors and 13% off for the holes of nine, which were mostly too light."}, "notes": ["A carrier's mass is the harmonic mean over directions.", "The distance to the next band is the least at one k-point, among the states within 0.1 eV of the edge.", "Real 4f levels, which are left out, can lie within the gap, and then take the place of a band edge.", "Coordinates of k are in the reciprocal axes of the conventional cell.", "The remaining notes are on the crystal's structure and ground state.", "Dy is calculated as trivalent, with its 4f electrons held in the core, so their moment and levels are left out. Its PAW file is pslibrary's, regenerated with an added f projector that was set by agreement with VASP.", "The gap in r²SCAN+rVV10 is usually too narrow, but the 4f levels that are left out, above all Pr's and Tb's, can really lie inside a wide gap, and make the real one narrower still."], "structure": {"cell": {"a": 7.479, "b": 4.312, "c": 8.276, "beta": 107.46}, "sites": [["Rb", "1a", 0, 0, 0], ["Rb", "1e", 0.5, 0.5, 0], ["La", "1f", 0, 0.5, 0.5], ["Dy", "1g", 0.5, 0, 0.5], ["Se", "2m", 0.2462, 0, 0.703], ["Se", "2n", 0.2779, 0.5, 0.3014]], "relaxed_in": "r²SCAN+rVV10", "starting_structure": "a calculated one from the Alexandria database"}, "values": {"electron_mass_mₑ": 0.61, "electron_masses_by_direction_mₑ": {"along b": 0.55, "at 2° from a": 0.56, "at 2° from the normal to the ab plane": 0.77}, "electron_density_of_states_mass_mₑ": 0.92, "effective_density_of_conduction_states_at_300_K_per_cm3": 2.2e+19, "conduction_bottom_at": "zone-boundary point k = (0.5, 0.5, −0.5)", "distance_to_the_next_conduction_band_eV": 0.05, "hole_mass_mₑ": 0.89, "hole_masses_by_direction_mₑ": {"at 3° from a": 0.6, "along b": 0.72, "at 3° from the normal to the ab plane": 3.4}, "hole_density_of_states_mass_mₑ": 1.4, "effective_density_of_valence_states_at_300_K_per_cm3": 4e+19, "valence_top_at": "Γ", "distance_to_the_next_valence_band_eV": 0.0}, "ground_state": {"method": "r²SCAN+rVV10", "program": "our DFT code", "energy_above_hull_meV_per_atom": 10, "magnetic_order_without_4f_moments": "none"}, "run_times": {"this_property": ["Our DFT code, r²SCAN+rVV10 single point with band energies (8 atoms, 36 k-points, bands at 64 k-points): 31 s on 4 vCPUs (Intel Xeon).", "Our DFT code, r²SCAN+rVV10 single point with band energies, 5 runs (8 atoms, 36 k-points): from 9 s (bands at 117 k-points) to 21 s (bands at 320 k-points) on 16 vCPUs (Intel Xeon), summing to 81 s.", "BoltzTraP2, band interpolation and Boltzmann transport (8 atoms, 6 bands, 684 irreducible k-points): 22 s on 4 vCPUs (AMD EPYC).", "Together these used 25 vCPU-minutes."]}}